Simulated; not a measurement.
{"series": "A free film of tetragonal (P4₂/nmc) HfO2 with (101) faces, 5 layers of cations thick, at its crystal's own lattice, with n × (NH3 taken up) on each face of the cell", "what_changes": "the number n", "about": "These values are gathered from the members' own records, and the series may have further members that aren't given here. A pair of members is compared in the methods that have both. The methods disagree on it if two put it in opposite orders, each by more than any stated margin, and it's otherwise too close to tell if one is within that margin. Signs are counted likewise. A percentage is null where the mean size is within the margin. Agreement between methods doesn't show that they're right.", "quantities": [{"quantity": "the mean surface energy of its two faces, against free NH3 at 0 K, in J/m²", "methods_and_checks": ["Single points, in VASP unless another code is named, on r²SCAN+rVV10 structures that the learned potential PET-MAD searched, at 0 K with static nuclei. One-shot HSE06 is HSE06's energy and levels on r²SCAN+rVV10's orbitals, without self-consistency. r²SCAN+rVV10's adsorption energies of water, with no vibrations, against 10 heats measured on oxides' powders: 39% off on average (our mark is 25%), and 10 are too large in size; the changes between them are 59% off (mark 50%), and 26 of 33 go the right way. This missed our marks. r²SCAN+rVV10's adsorption energies of water and ammonia, with no vibrations, against 6 from thermal desorption off single faces of TiO2 and MgO: 24% off on average (our mark is 25%), and 5 are too large in size; the changes between them are 40% off (mark 50%), and 6 of 6 go the right way. This met our marks. r²SCAN+rVV10's surface energies with water, against 7 measured on powders: 62% off on average (our mark is 25%), and 0 are too large in size; the changes between them are 92% off (mark 50%), and 13 of 17 go the right way. This missed our marks. A search with twice the effort, from another seed, found a lower form, by over 0.02 J/m², in 3 of 34 films with an ending or moved ions that keep their phase. The largest gain was 0.09 J/m², or 8% of their mean surface energy. The records give the forms so found, but a film with no such start may have missed as much."], "members": [{"member": "n = 1", "note": "A film that we count as having left this phase is 0.12 J/m² lower in r²SCAN+rVV10. Any faces with which it leaves its phase are passed over, so its faces needn't be those that it has at other thicknesses. The bare film that its change counts from is only metastable, 0.09 J/m² over one that has left the phase, in r²SCAN+rVV10.", "r²SCAN+rVV10": 1.044, "r²SCAN": 0.847, "PBEsol": 0.761, "LDA": 0.874, "one-shot HSE06": 0.766}, {"member": "n = 3", "note": "A film that we count as having left this phase is 0.06 J/m² lower in r²SCAN+rVV10. The bare film that its change counts from is only metastable, 0.09 J/m² over one that has left the phase, in r²SCAN+rVV10.", "r²SCAN+rVV10": 0.368, "r²SCAN": 0.298, "PBEsol": 0.19, "LDA": 0.018, "one-shot HSE06": 0.339}], "agreement": {"margin": 0.02, "all methods": {"on_each_member's_sign": {"agree": 1, "disagree": 0, "too_close_to_tell": 1}, "on_each_pair's_order": {"agree": 1, "disagree": 0}}, "r²SCAN against r²SCAN+rVV10": {"on_each_member's_sign": {"agree": 2, "disagree": 0}, "on_each_pair's_order": {"agree": 1, "disagree": 0}, "mean_difference": -0.134, "mean_absolute_difference_as_percent_of_the_mean_size": 18.9, "mean_absolute_difference_in_changes_between_members_as_percent_of_their_mean_size": 18.8}, "PBEsol against r²SCAN+rVV10": {"on_each_member's_sign": {"agree": 2, "disagree": 0}, "on_each_pair's_order": {"agree": 1, "disagree": 0}, "mean_difference": -0.231, "mean_absolute_difference_as_percent_of_the_mean_size": 32.6, "mean_absolute_difference_in_changes_between_members_as_percent_of_their_mean_size": 15.5}, "LDA against r²SCAN+rVV10": {"on_each_member's_sign": {"agree": 1, "disagree": 0, "too_close_to_tell": 1}, "on_each_pair's_order": {"agree": 1, "disagree": 0}, "mean_difference": -0.26, "mean_absolute_difference_as_percent_of_the_mean_size": 36.8, "mean_absolute_difference_in_changes_between_members_as_percent_of_their_mean_size": 26.6}, "one-shot HSE06 against r²SCAN+rVV10": {"on_each_member's_sign": {"agree": 2, "disagree": 0}, "on_each_pair's_order": {"agree": 1, "disagree": 0}, "mean_difference": -0.153, "mean_absolute_difference_as_percent_of_the_mean_size": 21.7, "mean_absolute_difference_in_changes_between_members_as_percent_of_their_mean_size": 36.8}}}, {"quantity": "the film's energy over the compound's usual crystal, against free NH3 at 0 K, in meV per cation", "methods_and_checks": ["Single points, in VASP unless another code is named, on r²SCAN+rVV10 structures that the learned potential PET-MAD searched, at 0 K with static nuclei. One-shot HSE06 is HSE06's energy and levels on r²SCAN+rVV10's orbitals, without self-consistency. r²SCAN+rVV10's adsorption energies of water, with no vibrations, against 10 heats measured on oxides' powders: 39% off on average (our mark is 25%), and 10 are too large in size; the changes between them are 59% off (mark 50%), and 26 of 33 go the right way. This missed our marks. r²SCAN+rVV10's adsorption energies of water and ammonia, with no vibrations, against 6 from thermal desorption off single faces of TiO2 and MgO: 24% off on average (our mark is 25%), and 5 are too large in size; the changes between them are 40% off (mark 50%), and 6 of 6 go the right way. This met our marks. r²SCAN+rVV10's surface energies with water, against 7 measured on powders: 62% off on average (our mark is 25%), and 0 are too large in size; the changes between them are 92% off (mark 50%), and 13 of 17 go the right way. This missed our marks. A search with twice the effort, from another seed, found a lower form, by over 0.02 J/m², in 3 of 34 films with an ending or moved ions that keep their phase. The largest gain was 0.09 J/m², or 8% of their mean surface energy. The records give the forms so found, but a film with no such start may have missed as much."], "members": [{"member": "n = 1", "note": "A film that we count as having left this phase is 0.12 J/m² lower in r²SCAN+rVV10. Any faces with which it leaves its phase are passed over, so its faces needn't be those that it has at other thicknesses. The bare film that its change counts from is only metastable, 0.09 J/m² over one that has left the phase, in r²SCAN+rVV10.", "r²SCAN+rVV10": 419.2, "r²SCAN": 384.0, "PBEsol": 347.2, "LDA": 358.3, "one-shot HSE06": 369.2}, {"member": "n = 3", "note": "A film that we count as having left this phase is 0.06 J/m² lower in r²SCAN+rVV10. The bare film that its change counts from is only metastable, 0.09 J/m² over one that has left the phase, in r²SCAN+rVV10.", "r²SCAN+rVV10": 230.5, "r²SCAN": 230.7, "PBEsol": 187.7, "LDA": 119.7, "one-shot HSE06": 250.1}], "agreement": {"margin": 3.0, "all methods": {"on_each_member's_sign": {"agree": 2, "disagree": 0}, "on_each_pair's_order": {"agree": 1, "disagree": 0}}, "r²SCAN against r²SCAN+rVV10": {"on_each_member's_sign": {"agree": 2, "disagree": 0}, "on_each_pair's_order": {"agree": 1, "disagree": 0}, "mean_difference": -17.5, "mean_absolute_difference_as_percent_of_the_mean_size": 5.4, "mean_absolute_difference_in_changes_between_members_as_percent_of_their_mean_size": 18.8}, "PBEsol against r²SCAN+rVV10": {"on_each_member's_sign": {"agree": 2, "disagree": 0}, "on_each_pair's_order": {"agree": 1, "disagree": 0}, "mean_difference": -57.4, "mean_absolute_difference_as_percent_of_the_mean_size": 17.7, "mean_absolute_difference_in_changes_between_members_as_percent_of_their_mean_size": 15.5}, "LDA against r²SCAN+rVV10": {"on_each_member's_sign": {"agree": 2, "disagree": 0}, "on_each_pair's_order": {"agree": 1, "disagree": 0}, "mean_difference": -85.8, "mean_absolute_difference_as_percent_of_the_mean_size": 26.4, "mean_absolute_difference_in_changes_between_members_as_percent_of_their_mean_size": 26.4}, "one-shot HSE06 against r²SCAN+rVV10": {"on_each_member's_sign": {"agree": 2, "disagree": 0}, "on_each_pair's_order": {"agree": 1, "disagree": 0}, "mean_difference": -15.2, "mean_absolute_difference_as_percent_of_the_mean_size": 10.7, "mean_absolute_difference_in_changes_between_members_as_percent_of_their_mean_size": 36.9}}}, {"quantity": "the film's gap, in eV", "methods_and_checks": ["Single points, in VASP unless another code is named, on r²SCAN+rVV10 structures that the learned potential PET-MAD searched, at 0 K with static nuclei. One-shot HSE06 is HSE06's energy and levels on r²SCAN+rVV10's orbitals, without self-consistency. The crystals' ionisation energies in HSE06, one-shot or self-consistent, against 9 from photoemission on oxides and GaN: 7% off on average (our mark is 10%), and 3 are too large in size; the changes between them are 71% off (mark 50%), and 24 of 27 go the right way. This missed our marks. A search with twice the effort, from another seed, found a lower form, by over 0.02 J/m², in 3 of 34 films with an ending or moved ions that keep their phase. The largest gain was 0.09 J/m², or 8% of their mean surface energy. The records give the forms so found, but a film with no such start may have missed as much. With hydrogen on the faces, the levels depend on which of several nearly tied arrangements is lowest. In 33 of our first 94 watered films with several forms, those within 0.1 eV of each other differed by over 0.5 eV in the vacuum's step, and by up to 1.9 eV, or 30% of an ionisation energy. One-shot gaps are wider than self-consistent ones by 10% in TiO2, 32% in CeO2, and within 5% of them in our other compounds that had both."], "members": [{"member": "n = 1", "note": "A film that we count as having left this phase is 0.12 J/m² lower in r²SCAN+rVV10. Any faces with which it leaves its phase are passed over, so its faces needn't be those that it has at other thicknesses. The bare film that its change counts from is only metastable, 0.09 J/m² over one that has left the phase, in r²SCAN+rVV10.", "r²SCAN+rVV10": 4.76, "one-shot HSE06": 5.96}, {"member": "n = 3", "note": "A film that we count as having left this phase is 0.06 J/m² lower in r²SCAN+rVV10. The bare film that its change counts from is only metastable, 0.09 J/m² over one that has left the phase, in r²SCAN+rVV10.", "r²SCAN+rVV10": 3.8, "one-shot HSE06": 4.46}], "agreement": {"margin": 0.05, "one-shot HSE06 against r²SCAN+rVV10": {"on_each_member's_sign": {"agree": 2, "disagree": 0}, "on_each_pair's_order": {"agree": 1, "disagree": 0}, "mean_difference": 0.93, "mean_absolute_difference_as_percent_of_the_mean_size": 21.7, "mean_absolute_difference_in_changes_between_members_as_percent_of_their_mean_size": 56.2}}}, {"quantity": "the crystal's ionisation energy through the film's faces, as their mean, in eV", "methods_and_checks": ["Single points, in VASP unless another code is named, on r²SCAN+rVV10 structures that the learned potential PET-MAD searched, at 0 K with static nuclei. One-shot HSE06 is HSE06's energy and levels on r²SCAN+rVV10's orbitals, without self-consistency. The crystals' ionisation energies in HSE06, one-shot or self-consistent, against 9 from photoemission on oxides and GaN: 7% off on average (our mark is 10%), and 3 are too large in size; the changes between them are 71% off (mark 50%), and 24 of 27 go the right way. This missed our marks. A search with twice the effort, from another seed, found a lower form, by over 0.02 J/m², in 3 of 34 films with an ending or moved ions that keep their phase. The largest gain was 0.09 J/m², or 8% of their mean surface energy. The records give the forms so found, but a film with no such start may have missed as much. With hydrogen on the faces, the levels depend on which of several nearly tied arrangements is lowest. In 33 of our first 94 watered films with several forms, those within 0.1 eV of each other differed by over 0.5 eV in the vacuum's step, and by up to 1.9 eV, or 30% of an ionisation energy. One-shot gaps are wider than self-consistent ones by 10% in TiO2, 32% in CeO2, and within 5% of them in our other compounds that had both."], "members": [{"member": "n = 1", "note": "A film that we count as having left this phase is 0.12 J/m² lower in r²SCAN+rVV10. Any faces with which it leaves its phase are passed over, so its faces needn't be those that it has at other thicknesses. The bare film that its change counts from is only metastable, 0.09 J/m² over one that has left the phase, in r²SCAN+rVV10.", "r²SCAN+rVV10": 6.29, "one-shot HSE06": 7.0}, {"member": "n = 3", "note": "A film that we count as having left this phase is 0.06 J/m² lower in r²SCAN+rVV10. The bare film that its change counts from is only metastable, 0.09 J/m² over one that has left the phase, in r²SCAN+rVV10.", "r²SCAN+rVV10": 5.22, "one-shot HSE06": 5.93}], "agreement": {"margin": 0.05, "one-shot HSE06 against r²SCAN+rVV10": {"on_each_member's_sign": {"agree": 2, "disagree": 0}, "on_each_pair's_order": {"agree": 1, "disagree": 0}, "mean_difference": 0.71, "mean_absolute_difference_as_percent_of_the_mean_size": 12.3, "mean_absolute_difference_in_changes_between_members_as_percent_of_their_mean_size": 0.0}}}, {"quantity": "the energy of the change from the bare film, against free NH3 at 0 K, in eV for each (NH3 taken up)", "methods_and_checks": ["Single points, in VASP unless another code is named, on r²SCAN+rVV10 structures that the learned potential PET-MAD searched, at 0 K with static nuclei. One-shot HSE06 is HSE06's energy and levels on r²SCAN+rVV10's orbitals, without self-consistency. r²SCAN+rVV10's adsorption energies of water, with no vibrations, against 10 heats measured on oxides' powders: 39% off on average (our mark is 25%), and 10 are too large in size; the changes between them are 59% off (mark 50%), and 26 of 33 go the right way. This missed our marks. r²SCAN+rVV10's adsorption energies of water and ammonia, with no vibrations, against 6 from thermal desorption off single faces of TiO2 and MgO: 24% off on average (our mark is 25%), and 5 are too large in size; the changes between them are 40% off (mark 50%), and 6 of 6 go the right way. This met our marks. r²SCAN+rVV10's surface energies with water, against 7 measured on powders: 62% off on average (our mark is 25%), and 0 are too large in size; the changes between them are 92% off (mark 50%), and 13 of 17 go the right way. This missed our marks. A search with twice the effort, from another seed, found a lower form, by over 0.02 J/m², in 3 of 34 films with an ending or moved ions that keep their phase. The largest gain was 0.09 J/m², or 8% of their mean surface energy. The records give the forms so found, but a film with no such start may have missed as much."], "members": [{"member": "n = 1", "note": "A film that we count as having left this phase is 0.12 J/m² lower in r²SCAN+rVV10. Any faces with which it leaves its phase are passed over, so its faces needn't be those that it has at other thicknesses. The bare film that its change counts from is only metastable, 0.09 J/m² over one that has left the phase, in r²SCAN+rVV10.", "r²SCAN+rVV10": -1.43, "r²SCAN": -1.307, "PBEsol": -1.34, "LDA": -1.685, "one-shot HSE06": -1.218}, {"member": "n = 3", "note": "A film that we count as having left this phase is 0.06 J/m² lower in r²SCAN+rVV10. The bare film that its change counts from is only metastable, 0.09 J/m² over one that has left the phase, in r²SCAN+rVV10.", "r²SCAN+rVV10": -1.106, "r²SCAN": -0.946, "PBEsol": -0.979, "LDA": -1.357, "one-shot HSE06": -0.803}], "agreement": {"margin": 0.03, "all methods": {"on_each_member's_sign": {"agree": 2, "disagree": 0}, "on_each_pair's_order": {"agree": 1, "disagree": 0}}, "r²SCAN against r²SCAN+rVV10": {"on_each_member's_sign": {"agree": 2, "disagree": 0}, "on_each_pair's_order": {"agree": 1, "disagree": 0}, "mean_difference": 0.142, "mean_absolute_difference_as_percent_of_the_mean_size": 11.2, "mean_absolute_difference_in_changes_between_members_as_percent_of_their_mean_size": 11.4}, "PBEsol against r²SCAN+rVV10": {"on_each_member's_sign": {"agree": 2, "disagree": 0}, "on_each_pair's_order": {"agree": 1, "disagree": 0}, "mean_difference": 0.108, "mean_absolute_difference_as_percent_of_the_mean_size": 8.6, "mean_absolute_difference_in_changes_between_members_as_percent_of_their_mean_size": 11.4}, "LDA against r²SCAN+rVV10": {"on_each_member's_sign": {"agree": 2, "disagree": 0}, "on_each_pair's_order": {"agree": 1, "disagree": 0}, "mean_difference": -0.253, "mean_absolute_difference_as_percent_of_the_mean_size": 20.0, "mean_absolute_difference_in_changes_between_members_as_percent_of_their_mean_size": 1.2}, "one-shot HSE06 against r²SCAN+rVV10": {"on_each_member's_sign": {"agree": 2, "disagree": 0}, "on_each_pair's_order": {"agree": 1, "disagree": 0}, "mean_difference": 0.258, "mean_absolute_difference_as_percent_of_the_mean_size": 20.3, "mean_absolute_difference_in_changes_between_members_as_percent_of_their_mean_size": 28.1}}}, {"quantity": "the mean surface stress, in N/m", "methods_and_checks": ["Single points, in VASP unless another code is named, on r²SCAN+rVV10 structures that the learned potential PET-MAD searched, at 0 K with static nuclei. One-shot HSE06 is HSE06's energy and levels on r²SCAN+rVV10's orbitals, without self-consistency. It hasn't been checked against measurements. A search with twice the effort, from another seed, found a lower form, by over 0.02 J/m², in 3 of 34 films with an ending or moved ions that keep their phase. The largest gain was 0.09 J/m², or 8% of their mean surface energy. The records give the forms so found, but a film with no such start may have missed as much."], "members": [{"member": "n = 1", "note": "A film that we count as having left this phase is 0.12 J/m² lower in r²SCAN+rVV10. Any faces with which it leaves its phase are passed over, so its faces needn't be those that it has at other thicknesses. The bare film that its change counts from is only metastable, 0.09 J/m² over one that has left the phase, in r²SCAN+rVV10.", "r²SCAN+rVV10": 2.57}, {"member": "n = 3", "note": "A film that we count as having left this phase is 0.06 J/m² lower in r²SCAN+rVV10. The bare film that its change counts from is only metastable, 0.09 J/m² over one that has left the phase, in r²SCAN+rVV10.", "r²SCAN+rVV10": -0.84}]}]}